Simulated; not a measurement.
{"formula": "Sr3In2As4", "space_group": "C2/c", "property": "electric field gradients and quadrupole couplings", "method": {"name": "r²SCAN+rVV10", "program": "dft", "known_error": "In our tests on 74 crystals, 83 quadrupole couplings of various elements lay typically 10% from the measured ones, and within 25% four times in five, though small ones can be far off."}, "notes": ["The gradients are for atoms at rest. Vzz is the tensor's principal value of largest size. A coupling is the size of eQVzz/h, for the isotope's tabulated quadrupole moment Q (Stone, IAEA, INDC(NDS)-0833, 2021). A site's number counts its element's sites in the structure's order.", "Spin–orbit coupling is left out, which can move the gradients at and beside In. In our tests it moved some heavy elements' by next to nothing, and Bi's in Bi₂Se₃ by over half."], "caution": "Some of these results are doubtful; see the notes after them.", "structure": {"cell": {"a": 13.756, "b": 10.799, "c": 7.013, "beta": 91.74}, "sites": [["Sr", "4e", 0, 0.0987, 0.25], ["Sr", "8f", 0.1221, 0.3731, 0.968], ["In", "8f", 0.2028, 0.1239, 0.592], ["As", "8f", 0.1085, 0.3317, 0.4732], ["As", "8f", 0.1524, 0.0926, 0.9464]], "relaxed_in": "r²SCAN+rVV10", "starting_structure": "a guess, made by putting other elements into another crystal's structure, and relaxing or resizing it with learned potentials"}, "values": {"sites": {"Sr1": {"Vzz_1e21_V_per_m2": -2.25, "asymmetry": 0.08, "isotope": "87Sr", "quadrupole_coupling_size_MHz": 16.6, "highest_NQR_line_MHz": 2.76}, "Sr2": {"Vzz_1e21_V_per_m2": 3.99, "asymmetry": 0.15, "isotope": "87Sr", "quadrupole_coupling_size_MHz": 29.4, "highest_NQR_line_MHz": 4.89}, "In": {"Vzz_1e21_V_per_m2": 2.75, "asymmetry": 0.77, "isotope": "115In", "quadrupole_coupling_size_MHz": 51.4, "highest_NQR_line_MHz": 8.14}, "As1": {"Vzz_1e21_V_per_m2": -11.5, "asymmetry": 0.23, "Vzz_axis": "at 82° to its shortest bond (to In)", "isotope": "75As", "quadrupole_coupling_size_MHz": 86.2, "highest_NQR_line_MHz": 43.5}, "As2": {"Vzz_1e21_V_per_m2": 12.8, "asymmetry": 0.92, "Vzz_axis": "at 39° to its shortest bond (to In)", "isotope": "75As", "quadrupole_coupling_size_MHz": 96.6, "highest_NQR_line_MHz": 54.7}}}, "ground_state": {"method": "r²SCAN+rVV10", "program": "dft", "energy_above_hull_meV_per_atom": 22, "magnetic_order": "none"}, "notes_on_the_results": {"notes": ["By Löwdin's projections, As1's p orbital along the axis of Vzz holds 1.46 electrons, and the two across it 1.25 each on average; As2's p orbital along the axis of Vzz holds 1.16 electrons, and the two across it 1.39 each on average. These counts move charge from anions to cations, so they compare only between sites with like neighbours, and to about 0.03 electron. In our tests such counts followed large changes of a gradient, but not always those of about 10%.", "Where the asymmetry is near 1, Vzz's sign and axis say little.", "The remaining notes are on the crystal's structure and ground state.", "The crystal lies 22 meV per atom above another structure of this formula, one built by analogy with a form of Sr₃In₂P₄, in space group Pnnm.", "At its size, the gap in r²SCAN+rVV10 is typically 20 to 40% too narrow, by our tests, and can be under half the real one."]}, "run_times": {"this_property": ["r²SCAN+rVV10 single point with electric field gradients (18 atoms, 90 k-points): 17 s on 16 vCPUs (AMD EPYC).", "r²SCAN+rVV10 single point (18 atoms, 90 k-points): 27 s on 16 vCPUs (AMD EPYC).", "Together these used 12 vCPU-minutes."]}}